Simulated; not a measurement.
{"formula": "NaFe2Mo2O8(OH)·H2O", "space_group": "Cm", "property": "refractive index and optical absorption", "method": {"name": "r²SCAN+U by independent particles, moved to HSE06's gap, without excitons, local fields, phonons or spin–orbit coupling", "program": "dft", "known_error": "We have no test on magnets, and in our tests on 54 other crystals with direct gaps over 1.2 eV, it missed the refractive index measured below the gap by 3% on average."}, "notes": ["In a magnet one shift for all transitions is crude, and those within an ion's own shell, which colour many such crystals, are missing.", "The onsets share the error of HSE06's gap. In our tests on 44 magnetic insulators of 3d metals, HSE06 missed the measured gap, mostly an edge of absorption, by 0.7 eV on average, and was usually too wide.", "Coordinates of k are in the reciprocal axes of the conventional cell.", "The remaining notes are on the crystal's structure and ground state.", "In our tests on oxides, the gap in r²SCAN with a U missed measured ones by 0.5 eV on average, and was about as often too wide as too narrow.", "r²SCAN+U can choose the wrong magnetic order, or give one to a crystal that really has none."], "values": {"refractive_index_at_long_wavelengths": 2.0, "electronic_permittivity": 3.99, "refractive_index_at_589_nm": 2.08, "refractive_index_at_589_nm_by_polarisation": {"along b": 2.02, "at 5° from c": 2.08, "nearly perpendicular to the bc plane": 2.13}, "birefringence_at_long_wavelengths": 0.098, "birefringence_at_589_nm": 0.112, "abbe_number": null, "onset_of_direct_absorption_at_1_per_μm_eV": 2.86, "onset_above_band_gap_eV": 0.15, "onset_of_direct_absorption_at_10_per_μm_eV": 4.15, "direct_absorption_at_589_nm_per_μm": 0, "efficiency_of_an_ideal_solar_cell_0.5_μm_thick_by_direct_absorption_percent": 4.9}, "structure": {"cell": {"a": 9.506, "b": 6.414, "c": 7.614, "beta": 116.42}, "sites": [["Na", "2a", -0.0009, 0, -0.0017], ["Fe", "4b", 0.2458, 0.2441, 0.503], ["Mo", "2a", 0.4167, 0, 0.2091], ["Mo", "2a", 0.5819, 0, 0.7907], ["O", "2a", 0.1435, 0, 0.5773], ["O", "2a", 0.2584, 0, 0.9779], ["O", "2a", 0.3345, 0, 0.3829], ["O", "2a", 0.6707, 0, 0.6237], ["O", "2a", 0.7368, 0, 0.0256], ["O", "2a", 0.8477, 0, 0.4127], ["O", "4b", 0.0345, 0.2757, 0.2373], ["O", "4b", 0.4642, 0.2247, 0.7592], ["H", "2a", 0.1758, 0, 0.7185], ["H", "2a", 0.8112, 0, 0.2686], ["H", "2a", 0.9706, 0, 0.4795]], "relaxed_in": "r²SCAN+U (U = 2.5 eV on Fe and 2.7 eV on Mo)", "starting_structure": "a calculated one from the Materials Project"}, "ground_state": {"method": "r²SCAN+U", "program": "dft", "energy_above_hull_meV_per_atom": 14, "magnetic_order": "antiferromagnetic"}, "notes_on_the_results": {"notes": ["Every transition is moved up by 0.50 eV, which makes the least direct gap 2.74 eV, as in HSE06. The band gap in HSE06 is 2.71 eV, and without phonons nothing is absorbed between the two.", "The transition across r²SCAN+U's least direct gap, at the zone-boundary point k = (0.5, 0.5, 0), is forbidden or nearly so: its Kane energy 2|p|²/m is under 0.01 eV. No transition at that point up to 3.0 eV higher has a mean Kane energy of 1 eV.", "Some polarisation reaches 1 per μm at 2.84 eV, and at 2.96 eV all of them do, a spread of 0.13 eV. The first polarisation lies at 37° from a and the last along b, 90° apart.", "Up to 10 eV, the mean ε₂, smoothed by 0.1 eV, has 5 peaks, of which the lowest in energy and the most prominent are 0.81 at 3.1 eV, 3.0 at 4.4 eV, 5.7 at 5.8 eV and 4.8 at 8.9 eV.", "The mean index rises by 0.0758 from 656 to 486 nm, for an Abbe number of 14.2, which doesn't count, since the crystal absorbs at or near those wavelengths.", "Sunlight (AM1.5G) offers 3.9 mA/cm² above the band gap of 2.71 eV, of which a film 500 nm thick on a mirror, with no reflection at its front, absorbs 2.2. With only the radiative loss of a perfect absorber with that gap, a film's efficiency would be 4.9%."]}, "run_times": {"this_property": ["HSE06 single point with band energies, 2 runs (18 atoms, 45 k-points, spin-polarised): 47 s (bands at 10 k-points) and 80 s (bands at 8 k-points) on 16 vCPUs.", "PBEsol+U single point, 2 runs (18 atoms, 16 k-points, spin-polarised): 18 to 21 s each on 4 vCPUs (Intel Xeon).", "PBEsol+U search for the lowest filling of the orbitals (18 atoms, 16 k-points, spin-polarised, light settings): 1.9 min on 4 vCPUs (Intel Xeon).", "r²SCAN+U single point with independent-particle optics (18 atoms, 196 k-points, 135 bands, k·p interpolation between the k-points, spin-polarised): 4.2 min on 16 vCPUs (Intel Xeon).", "r²SCAN+U single point with independent-particle optics (18 atoms, 196 k-points, 1 k-point for the optics, 45 empty bands, spin-polarised): 3.6 min on 16 vCPUs (Intel Xeon).", "Together these used 2.8 vCPU-hours."]}}